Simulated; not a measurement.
{"formula": "CeMoO4Br", "space_group": "Pc", "property": "relaxed structure and formation energy", "method": {"name": "r²SCAN+U (U = 1 eV on Ce and 2.7 eV on Mo)", "program": "dft", "known_error": "On oxides and halides of Ce and uranium in our tests, it missed measured formation enthalpies by 0.04 eV per atom on average."}, "notes": ["The hull is built from a list of measured and predicted phases of these elements, in the same method. Most of those were relaxed by a learned potential and then loosely by DFT, which in a few left the potential's cell as it was.", "The energies of the metals with a U, and of O₂, F₂ and Cl₂, each have a shift that is fitted to measured formation enthalpies.", "A label such as Ce1 counts that element's sites, in the structure's order.", "The electrons with a U may settle in several states, and this is the lowest that a search found in this cell. The moment on Ce is the spin alone, without the orbital moment, which opposes the spin and is usually larger.", "In our tests on UO₂, CeO₂ and CeF₃, the gap in r²SCAN+U was about 1 to 3 eV too narrow (against the measured gaps in Chen and Kaltsoyannis, J. Phys. Chem. C 126, 11426, 2022; Lukens et al., Chemical Science, 2023; and Itoh et al., Journal of Luminescence, 2009).", "r²SCAN+U can choose the wrong magnetic order, or give one to a crystal that really has none."], "caution": "Some of these results are doubtful; see the notes after them.", "structure": {"cell": {"a": 9.816, "b": 5.876, "c": 7.992, "beta": 90.03}, "sites": [["Ce", "2a", 0, 0.0495, 0], ["Ce", "2a", 0.4381, 0.4497, 0.2486], ["Mo", "2a", 0.5789, 0.0026, 0.0331], ["Mo", "2a", 0.8594, 0.494, 0.783], ["O", "2a", 0.4916, 0.2686, 0.522], ["O", "2a", 0.496, 0.2623, 0.9689], ["O", "2a", 0.5671, 0.063, 0.2499], ["O", "2a", 0.6843, 0.5072, 0.2435], ["O", "2a", 0.754, 0.0143, 0.4959], ["O", "2a", 0.8706, 0.4353, 0.0002], ["O", "2a", 0.943, 0.2317, 0.2725], ["O", "2a", 0.9464, 0.2377, 0.7199], ["Br", "2a", 0.1927, 0.4958, 0.9973], ["Br", "2a", 0.2455, 0.0024, 0.2478]], "relaxed_in": "r²SCAN+U (U = 1 eV on Ce and 2.7 eV on Mo)", "before_relaxation": {"source": "a measured one from the Crystallography Open Database", "space_group": "Pc", "cell": {"a": 9.777, "b": 5.821, "c": 8.032, "beta": 90.01}, "sites": [["Ce", "2a", 0, 0.0443, 0], ["Ce", "2a", 0.4322, 0.4543, 0.2489], ["Mo", "2a", 0.5765, 0.0024, 0.0349], ["Mo", "2a", 0.8558, 0.4937, 0.7848], ["O", "2a", 0.4885, 0.2704, 0.5207], ["O", "2a", 0.492, 0.2634, 0.9706], ["O", "2a", 0.565, 0.0604, 0.25], ["O", "2a", 0.6813, 0.4982, 0.237], ["O", "2a", 0.7518, 0.0214, 0.501], ["O", "2a", 0.867, 0.4367, 0.0005], ["O", "2a", 0.9413, 0.2297, 0.2714], ["O", "2a", 0.9451, 0.2367, 0.7221], ["Br", "2a", 0.1875, 0.4985, 0.9981], ["Br", "2a", 0.2447, 0.0002, 0.2482]]}}, "values": {"formation_energy_eV_per_atom": -2.586, "energy_above_hull_meV_per_atom": 0, "band_gap_eV": 1.36, "gap_is_direct": true, "least_direct_gap_eV": 1.36, "density_g_per_cm3": 5.47, "volume_Å3_per_atom": 16.46, "magnetic_order": "ferromagnetic", "kind_of_order_is_decided_in_this_method": false, "net_moment_μB_per_formula_unit": 1.0, "dimensions_of_bonding": 3, "is_polar": true, "nearest_neighbours_Å": {"Mo–O": 1.75, "Ce–O": 2.44, "Ce–Br": 3.13}, "neighbours": {"Ce1 and Ce2": "6 O at 2.44 to 2.60 Å, 4 Br (3 at 3.13 to 3.24 and 1 at 3.76 Å) and 2 Mo at 3.43 to 3.77 Å [1 more O at 3.82 to 3.83 Å]", "Mo1 and Mo2": "5 O (4 at 1.75 to 1.81 and 1 at 2.30 Å) [distorted MoO₅ trigonal bipyramid]", "O1, O2, O7 and O8": "1 Mo at 1.80 to 1.81 Å and 2 Ce at 2.49 to 2.56 Å", "O3 and O6": "2 Mo (1 at 1.77 and 1 at 2.30 Å) (157 to 158° apart) and 1 Ce at 2.60 Å", "O4 and O5": "1 Mo at 1.75 Å and 1 Ce at 2.44 Å", "Br1 and Br2": "4 Ce (3 at 3.13 to 3.24 and 1 at 3.76 Å)"}, "shortest_distances_of_other_pairs_Å": {"Mo–Mo": 4.0}, "lowest_mixture_of_other_formulas": [{"formula": "Ce2Mo3O12", "space_group": "C2/c", "share_of_atoms": 0.809, "formation_energy_eV_per_atom": -2.624, "structure_is_from": "the Materials Project"}, {"formula": "CeBr3", "space_group": "P6_3/m", "share_of_atoms": 0.191, "formation_energy_eV_per_atom": -2.246, "structure_is_from": "the Materials Project"}], "energy_above_that_mixture_meV_per_atom": -34}, "measured": ["Measured at 296 K: a = 9.777 Å, b = 5.821 Å, c = 8.032 Å and β = 90.01° (Jiao et al., Dalton Transactions, 2023; COD 7714749). The relaxed volume is 0.8% larger. In the measured cell, the relaxed fractional coordinates put every atom within 0.08 Å of its measured place.", "Measured: volume 16.33 Å³/atom (296 K, diffraction)."], "notes_on_the_results": {"notes": ["One compound that might be among its lowest competing phases, CeMo₁₆O₄₄ (space group R-3, with 61 atoms in its primitive cell), went uncalculated, so the energy above the hull may be too low.", "DFT reaches this structure both by itself and after a learned potential has taken the relaxation's first steps. No distortion of lower symmetry was looked for, except any that an order of spins or orbitals brings, so the crystal may be unstable against one.", "The lowest orders that were compared lie within 1 meV per magnetic atom of each other, so in this method the crystal would order only below about 10 K, if at all, unless other pairs of spins couple more strongly.", "Through its 6 O and 4 Br, each Ce shares faces with 2 Ce, edges with 4 Ce and 2 Mo, and corners with 2 Ce and 3 Mo. Through its 5 O, each Mo shares edges with 2 Ce, and corners with 3 Ce and 2 Mo (Mo–O–Mo 157 to 158°).", "The formation energy is relative to Ce's fitted energy, Mo's fitted energy, O₂'s fitted energy and solid Br₂.", "Another structure of this formula, one built by analogy with a form of NdMoO₄Br, in space group P-1, lies 10 meV per atom above the crystal.", "The relaxed crystal is itself among the listed phases, and the Materials Project or the COD lists a sample in its space group.", "The magnetic order is undecided, since the lowest states are too close to rank with confidence.", "Occupations of the f and d shells' natural orbitals, out of 1 for each spin, with U = 1 eV on Ce and 2.7 eV on Mo: Ce1, majority 0.99, 0.03, 0.02 × 2, 0.01 × 3 and minority 0.02 × 2, 0.01 × 5; Ce2, majority 0.99, 0.03, 0.02 × 2, 0.01 × 3 and minority 0.02 × 2, 0.01 × 5; Mo1, 0.41 × 2, 0.40, 0.38, 0.36 in both spins; Mo2, 0.42, 0.41, 0.40, 0.38, 0.36 in both spins.", "The band gap is direct, at the zone-boundary point k = (0.5, 0, 0). Both edges of the gap belong to the majority spin. The valence bands are as high at a point near k = (0.5, 0.2, 0), to within 0.01 eV. The conduction bands are as low at Γ, to within 0.01 eV. Here k is in the reciprocal axes of the conventional cell."]}, "run_times": {"relaxation_and_ground_state": ["The learned potential PET-MAD, first guess at the structure, which DFT may not use (28 atoms): 19 s on 4 vCPUs (Intel Xeon).", "r²SCAN+U single point, 25 runs (spin-polarised): from 94 s (28 atoms, 24 k-points) to 30 min (28 atoms, 90 k-points) on 16 vCPUs (AMD EPYC), summing to 3.5 h.", "r²SCAN+U single point, 3 runs (28 atoms, light settings): from 90 s to 5.6 min (both of those: 12 k-points, spin-polarised) on 4 vCPUs (AMD EPYC), summing to 9.8 min.", "r²SCAN+U search for the lowest filling of the orbitals, 3 runs (28 atoms, 8 k-points, spin-polarised, light settings): 6.0 to 8.1 min each on 4 vCPUs (AMD EPYC), summing to 20 min.", "r²SCAN+U relaxation, 2 runs (28 atoms, spin-polarised): 6.7 min (18 k-points, 6 steps) and 31 min (48 k-points, 18 steps) on 16 vCPUs (AMD EPYC).", "r²SCAN+U single point, with its SCF unconverged (28 atoms, 90 k-points, spin-polarised): 12 min on 16 vCPUs (AMD EPYC).", "r²SCAN+U single point with band energies, 2 runs (28 atoms, 90 k-points, spin-polarised): 5.0 min (bands at 73 k-points) and 5.2 min (bands at 35 k-points) on 16 vCPUs (AMD EPYC).", "Together these used 73 vCPU-hours."]}}